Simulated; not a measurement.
{"formula": "CaZrO3", "space_group": "Pnma", "property": "point defect", "of": {"defect": "Nb on Zr's site"}, "method": {"name": "DD-RSH-CAM supercell at one k-point, with the atoms relaxed from where r²SCAN left them after a search in PBEsol, and corrected for its size, with r²SCAN's changes of energy in a larger supercell of 200 atoms", "program": "VASP 6.6.1, with our DFT code for the band gap and the permittivities, and pydefect 0.10.1 for the correction", "known_error": "Seventeen donors' levels were 0.19 eV from measured ones on average, but the six deeper than 0.1 eV were 0.4 off and the worst 1.7; those tests had no larger supercell and no relaxation in the hybrid."}, "notes": ["Charges from +1 to −3 were calculated, in a supercell of 80 atoms whose images lie 11.2 Å apart. There, at one mean-value k-point, away from Γ, VASP relaxed 25 defect structures with PBEsol, and then, with r²SCAN, the best at each charge that the defect held. A relaxation stops, often at its first step in the second functional, once it is predicted to gain under 4 meV more in the first or 8 meV in the second, and that gain is counted. One that runs out of steps may have up to 50 meV left. The size correction (after Kumagai and Oba) uses a static permittivity of 29 to 53 by axis.", "Where Nb has a partly filled d or f shell, its levels are less sure, since its starting structures and spins are r²SCAN's, and a hybrid too can misplace such a shell.", "Each charge's spin was chosen in PBEsol, at a k-point that splits degenerate levels, so a higher one may be the true one. Only the nearest neighbours are listed, so longer bonds may be left out.", "The remaining notes are on the crystal's structure and ground state.", "The gap in r²SCAN is typically 20 to 30% too narrow, by our tests."], "caution": "The crystal's structure or ground state is in some doubt; see the notes after the results.", "structure": {"cell": {"a": 5.771, "b": 8.013, "c": 5.579}, "sites": [["Ca", "4c", 0.0516, 0.25, 0.4862], ["Zr", "4a", 0, 0, 0], ["O", "4c", 0.4583, 0.25, 0.6078], ["O", "8d", 0.2002, 0.5573, 0.6975]], "relaxed_in": "r²SCAN", "starting_structure": "a measured one from the Crystallography Open Database"}, "values": {"host_band_gap_eV": 7.02, "stable_charges": [1, 0, -1, -2], "transition_levels": [{"charges": "+1/0", "above_valence_band_eV": 5.0, "below_conduction_band_eV": 2.02}, {"charges": "0/-1", "above_valence_band_eV": 5.56, "below_conduction_band_eV": 1.46}, {"charges": "-1/-2", "above_valence_band_eV": 6.29, "below_conduction_band_eV": 0.73}], "capture_of_a_carrier": {"charge_before": 0, "captures": "hole", "zero_phonon_line_eV": 5.0, "relaxation_energy_eV": 1.17, "mean_phonon_energy_meV": 85, "huang_rhys_factor": 13.6, "classical_barrier_to_nonradiative_capture_eV": 3.16, "emission_peak_if_radiative_eV": 3.84, "emission_width_at_300_K_eV": 0.77}}, "ground_state": {"method": "r²SCAN", "program": "our DFT code", "energy_above_hull_meV_per_atom": 0, "magnetic_order": "none"}, "notes_on_the_results": {"notes": ["VASP then relaxed the perfect cell and five of the defect's structures in DD-RSH-CAM, on the same lattice. The perfect cell's atoms moved by up to 0.03 Å, which gained 0.11 eV, and the defect's structures were given the same moves beforehand. The valence-band top is the perfect cell's highest level, moved by r²SCAN's step from its k-point to the true top. The gap of 7.02 eV is DD-RSH-CAM's by our DFT code on r²SCAN's structure, plus the 0.04 eV by which relaxing widened it at the cell's k-point. DD-RSH-CAM's share of exact exchange falls from 100% at short range to 24% at long range, which is the inverse of the crystal's electronic permittivity, and is half way between at 0.3 Å. Where a band edge is made of d levels whose shell isn't full, DD-RSH-CAM's gap can be far too wide: by 1 to 3 eV in the monoxides from MnO to NiO (Liu et al., 2020, J. Phys.: Condens. Matter 32, 015502). In our tests it is 0.7 eV too wide in TiO₂, whose shell is empty, and in LiCoO₂, whose cobalt has no moment, it is 6.5 eV where HSE06 gives 4.2.", "With r²SCAN, VASP also relaxed the states that are stable or nearly so in a larger supercell, of 200 atoms whose images lie 14.9 Å apart, and corrected them likewise. That changed their energies by 0.00 eV at +1, 0.00 eV at 0, −0.01 eV at −1 and −0.07 eV at −2. DD-RSH-CAM wasn't run in that cell, and its energies at those charges are given the same changes.", "As the Fermi level rises through the gap, the defect's charge goes from +1 to 0, then −1, then −2. (+1/0) lies 5.00 eV above the valence-band top and 2.02 eV below the conduction-band bottom. (0/−1) lies 5.56 eV above the valence-band top and 1.46 eV below the conduction-band bottom. (−1/−2) lies 6.29 eV above the valence-band top and 0.73 eV below the conduction-band bottom.", "Counting from the valence-band top, the study from r²SCAN's energies, in HSE06's gap of 5.6 eV, has (+1/0) at 4.46 eV; (0/−1) at 4.82 eV; (−1/−2) at 5.34 eV. That puts (+1/0) 1.19 eV, (0/−1) 0.82 eV and (−1/−2) 0.30 eV below HSE06's conduction-band bottom.", "At a charge of +1, it has 6 O at 2.01 Å, where Zr had 6 O at 2.09 Å. At a charge of 0, with one unpaired electron and 86% of the atoms' spin on one Nb, it has 6 O at 2.02 to 2.10 Å, where Zr had 6 O at 2.09 Å. At a charge of −1, with two unpaired electrons and 91% of the atoms' spin on one Nb, it has 6 O at 2.13 to 2.17 Å, where Zr had 6 O at 2.09 Å. At a charge of −2, with three unpaired electrons and 90% of the atoms' spin on one Nb, it has 6 O at 2.21 Å, where Zr had 6 O at 2.09 Å.", "The defect's own relaxation in DD-RSH-CAM gained 0.01 eV at +1, 0.01 eV at 0, 0.03 eV at −1, 0.16 eV at −2 and 0.32 eV at −3.", "At a charge of 0 the defect can capture a hole from the valence-band top, which frees 5.00 eV. The atoms then move, by 1.3 amu^½ Å in mass-weighted distance, and give 1.17 eV to phonons, so the emission peaks at 3.84 eV. Of that relaxation, 0.43 eV is the correction for the cell's size, mostly for the ions' polarisation beyond it. The motion and its forces are only those within the cell. By the forces that set off that motion, the phonons' mean energy is 85 meV, and so the Huang–Rhys factor is 14. That makes the band 0.74 eV wide at half its height in the cold, and 0.77 eV at 300 K. The two states' parabolas cross 3.2 eV up, which is the classical barrier to capture without light. Any error in DD-RSH-CAM's gap passes into these energies. Stiff modes rule the phonons' mean energy, so the Huang–Rhys factor is a lower bound. This hybrid's light wasn't checked against measurement.", "The remaining notes are on the crystal's structure and ground state.", "Learned potentials relaxed some other structures of this formula and put them higher, and DFT didn't calculate them, so one may still be lower."]}, "run_times": {"this_property": ["Our DFT code, r²SCAN DFPT permittivity and Born charges with their ground state (20 atoms, 36 k-points, further k-points of its own for the field's response): 13 s on 16 vCPUs (AMD EPYC).", "Our DFT code, RPA@r²SCAN dielectric matrix at one q-point with its ground state (20 atoms, 2 k-points, 1,076 empty bands, 150 eV screening cutoff): 20 s on 16 vCPUs (AMD EPYC).", "Our DFT code, DD-RSH-CAM single point (20 atoms, 24 k-points): 47 s on 16 vCPUs (AMD EPYC).", "Our DFT code, DD-RSH-CAM's screened stand-in single point with band energies (20 atoms, 24 k-points, bands at 5 k-points): 76 s on 16 vCPUs (AMD EPYC).", "Our DFT code, r²SCAN single point (20 atoms, 36 k-points): 9 s on 4 vCPUs (Intel Xeon 6975P-C).", "Our DFT code, HSE06 single point with band energies (20 atoms, 24 k-points, bands at 5 k-points): 79 s on 16 vCPUs (Intel Xeon).", "Our DFT code, r²SCAN single point with band energies (20 atoms, 90 k-points, bands at 4 k-points): 9 s on 4 vCPUs (AMD EPYC 9R45).", "Our DFT code, r²SCAN DFPT Γ-point phonons, permittivity and Born charges with their ground state (20 atoms, 36 k-points, further k-points of its own for the field's response): 32 s on 16 vCPUs (AMD EPYC).", "pydefect, finite-size charge corrections, 36 runs: 2 to 4 s each on 4 vCPUs, summing to 91 s.", "Its runs, timed or not, include those on the perfect crystal, and the semilocal search for the defect's structures."]}}